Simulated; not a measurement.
{"formula": "Co2FeAl", "space_group": "Fm-3m", "property": "dilute substitutional solute", "of": {"solute": "S"}, "method": {"name": "r²SCAN supercell, relaxed in a fixed cell and corrected for its strain", "program": "dft", "known_error": "In pure non-magnetic metals, plain r²SCAN missed 22 measured heats of solution by 0.13 eV on average and up to 0.5, 32 changes of volume by 0.6 Å³ and up to 3.8, with transition metals' the worst, and 18 bindings with a vacancy by 0.07 eV and up to 0.2, and all three heats at saturation were 0.3 to 0.7 eV too high; no compound was checked; no magnet was checked in this functional."}, "notes": ["One atom of S took the place of one of Al or Fe or Co in a ferromagnetic supercell of 64 atoms that repeats every 9.8 Å, and the atoms were relaxed in the fixed cell. Each of three unlike sites was calculated.", "No site between the atoms was calculated. Each relaxation kept its starting symmetry, so a lower form with less would have been missed. Zero-point motion and the entropy of vibrations are left out.", "The remaining notes are on the crystal's structure and ground state.", "r²SCAN can give a metal moments that are too large, or that the real one lacks, and can choose the wrong order."], "values": {"replaces": "Al", "heat_of_solution_from_its_element_eV": 0.16, "chemical_potential_of_the_replaced_atom_for_that_heat_from_its_element_eV": -1.12, "heat_of_solution_at_saturation_eV": 1.49, "change_of_volume_Å3_per_solute_atom": 0.4}, "structure": {"cell": {"a": 5.659}, "sites": [["Co", "8c", 0.25, 0.25, 0.25], ["Fe", "4a", 0, 0, 0], ["Al", "4b", 0.5, 0.5, 0.5]], "relaxed_in": "r²SCAN", "starting_structure": "a calculated one from the Materials Project"}, "ground_state": {"method": "r²SCAN", "program": "dft", "energy_above_hull_meV_per_atom": 0, "magnetic_order": "ferromagnetic"}, "notes_on_the_results": {"notes": ["Its heat of solution on Al is 0.16 eV, counted from orthorhombic S₈ (space group Fddd). That is for the growth of the host that favours the solute most, with a chemical potential, counted from the element at 0 K, of −1.12 eV for Al, in equilibrium with elemental Co and solid Fe₃Co₄Al from Alexandria. It would be 1.01 eV on Fe and 1.55 eV on Co, in the growth that favours each. So those differences aren't site preferences. In a growth in which the host is poorest in Al, the S prefers the site of Al to that of Fe by 0.89 eV. In a growth in which the host is poorest in Fe, the S prefers the site of Al to that of Fe by 0.80 eV. In a growth in which the host is poorest in Co, the S prefers the site of Al to that of Fe by 0.80 eV. At saturation the heat on Al is 1.49 eV, with chemical potentials, counted from the elements at 0 K, of −1.33 eV for S and −1.12 eV for Al, in equilibrium with elemental Co, solid Fe₃Co₄Al from Alexandria and solid Al₂S₃ from the Materials Project. That heat depends on how stable solid Fe₃Co₄Al really is, for which only a predicted structure was used. The higher that is, the less dissolves.", "Relaxing moves the nearest atoms: 8 Co by 0.09 Å inwards on average; 6 Fe by 0.07 Å outwards on average. By the cell's stress and the host's bulk modulus, each atom of S would swell the crystal by 0.4 Å³, or 3% of a mean atom's volume. The S has next to no moment. It changes the crystal's net moment by +2.70 μB."]}, "run_times": {"this_property": ["Choice of a supercell: 3 s on 16 vCPUs (Intel Xeon).", "r²SCAN single point, 3 runs (4 atoms, 3,456 k-points, spin-polarised): 8 to 10 s each on 4 vCPUs, summing to 27 s.", "r²SCAN single point, 3 runs (64 atoms, 6×6×6 k-mesh, spin-polarised): 84 s to 2.6 min each on 16 vCPUs (AMD EPYC), summing to 5.5 min.", "r²SCAN relaxation in a fixed cell, 6 runs (64 atoms, 3×3×3 k-mesh, spin-polarised): from 30 s to 74 s (both of those: 4 steps) on 16 vCPUs (AMD EPYC), summing to 4.7 min.", "Together these used 2.7 vCPU-hours.", "Its runs, timed or not, include those on the perfect crystal, but not any shared ones behind its elements' energies and its competing phases."]}}